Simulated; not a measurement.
{"formula": "Sr4Al6WO16", "space_group": "I-43m", "property": "large polarons", "method": {"name": "r²SCAN, by Fröhlich's model and Feynman's solution of it, from the band masses, the Born charges and the vibrations at Γ", "program": "dft", "known_error": "In our tests on six simple semiconductors and halides, the electrons' coupling lay within 20% of the value that follows from measurements in five (listed by Devreese, arXiv:cond-mat/0004497) and was half of it in CuCl (whose measured phonon we took from memory), and holes, edges of d or f bands and compounds of Pb, Bi or Po weren't tested."}, "notes": ["Spin–orbit coupling is left out. Where an edge is made of the levels of W, other than s levels, it can change that carrier's mass severalfold, and the other values change with the mass.", "Masses are in electron masses, at the polar phonons' energy from each band edge, and α is the Fröhlich coupling. The model leaves out short-range forces, which can trap a carrier whatever its α.", "The remaining notes are on the crystal's structure and ground state.", "In a wide-gap oxide of Ti, V, Nb, Ta, Mo or W, the gap in r²SCAN is typically 0 to 15% below the measured edge of absorption, by our tests."], "caution": "Some of these results are doubtful; see the notes after them.", "structure": {"cell": {"a": 9.533}, "sites": [["Sr", "8c", 0.2469, 0.2469, 0.2469], ["Al", "12d", 0.25, 0.5, 0], ["W", "2a", 0, 0, 0], ["O", "8c", 0.3927, 0.3927, 0.3927], ["O", "24g", 0.1583, 0.1583, 0.4965]], "relaxed_in": "r²SCAN", "starting_structure": "a calculated one from the Materials Project"}, "values": {"electron_frohlich_coupling": null, "electron_polaron_binding_meV": null, "electron_polaron_mass_m_e": null, "hole_frohlich_coupling": null, "hole_polaron_binding_meV": null, "hole_polaron_mass_m_e": null, "mean_longitudinal_polar_phonon_meV": null}, "ground_state": {"method": "r²SCAN", "program": "dft", "energy_above_hull_meV_per_atom": 22, "magnetic_order": "none"}, "notes_on_the_results": {"notes": ["A vibration at Γ is imaginary, at 69i cm⁻¹, so the crystal would distort. That vibration's kinetic energy is 95% O.", "ε∞ is 2.61. What follows is for the undistorted crystal, and leaves out any vibration that stays imaginary with the long wave's own field. By the others, 1/ε∞ − 1/ε₀, as a mean over directions, is 0.242. The longitudinal polar modes that screen most lie between 23 and 120 meV. One mean stands for them only roughly. Of all this, only ε∞ counts as a value.", "Electrons, at Γ: the conductivity mass is 0.56, and α uses ⟨√m⟩² = 0.56. Summed over the polar modes, α is 3.16, and with a mean phonon of 51 meV the length √(ħ/2mω) is 11.6 Å. The polaron is bound by 167 meV, and its mass is 1.1. None of these numbers for the electrons counts as a value, since the crystal would distort.", "Holes, at Γ: the conductivity mass is 2.0, and α uses ⟨√m⟩² = 2.0. Summed over the polar modes, α is 5.95, and with a mean phonon of 51 meV the length √(ħ/2mω) is 6.2 Å. The polaron is bound by 336 meV, and its mass is 13. The polaron's binding and mass are unsure, since so strongly coupled a carrier may well trap itself and hop, which a large polaron's model doesn't describe. None of these numbers for the holes counts as a value, since the crystal would distort."]}, "run_times": {"this_property": ["r²SCAN DFPT Γ-point phonons, permittivity and Born charges with their ground state (27 atoms, 3×3×3 k-mesh, further k-points of its own for the field's response): 86 s on 16 vCPUs (AMD EPYC).", "r²SCAN single point with band energies (27 atoms, 3×3×3 k-mesh, bands at 49 k-points): 20 s on 16 vCPUs (AMD EPYC).", "Together these used 28 vCPU-minutes."]}}